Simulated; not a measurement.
{"material": "amorphous Ni₇₆Mo₁₄N₁₀", "nominal_atomic_percent": {"Mo": 14.0, "N": 10.0, "Ni": 76.0}, "how_its_cells_were_made": "The learned potential PET-MAD-S 1.6 cooled 6 melts of about 100 atoms (starting temperature 2400 to 2800 K) at 54 to 61 K/ps, with its pressure corrected to DFT's, to 45% of their starting temperature, and then to 300 K in a few ps. VASP, in r²SCAN at one k-point, with collinear spin from a ferromagnetic start, then relaxed each glass's atoms and volume at 0 K. Springs keep nitrogen atoms from pairing while a cell is hot, so a real melt might lose that nitrogen as gas. So fast a quench leaves more disorder than a real glass has, and the composition may really crystallise or unmix.", "cell": "Number 2 of 6. One cell's values scatter about the glass's.", "atoms_in_the_cell": {"Mo": 14, "N": 10, "Ni": 76}, "structure": {"method": "A learned potential's quench, relaxed in r²SCAN by VASP.", "cubic_cell_side_angstrom": 10.334, "positions_angstrom": {"Mo": [[0.43, 3.33, 1.53], [8.19, 2.63, 7.56], [7.56, 6.57, 9.84], [3.45, 1.57, 8.2], [4.79, 8.22, 9.9], [5.32, 3.74, 1.56], [1.56, 9.02, 1.26], [6.92, 1.68, 5.51], [6.97, 8.99, 5.56], [8.95, 0.55, 1.11], [1.77, 4.03, 8.73], [0.91, 9.57, 7.28], [4.7, 6.08, 3.54], [0.08, 6.54, 8.27]], "N": [[1.79, 2.01, 9.01], [7.03, 3.74, 2.53], [7.65, 9.43, 1.41], [3.49, 8.53, 1.0], [9.48, 6.49, 10.12], [1.75, 6.04, 9.44], [0.33, 3.75, 10.06], [9.28, 2.24, 2.23], [3.98, 5.2, 1.88], [0.57, 0.37, 1.33]], "Ni": [[4.34, 1.5, 2.22], [1.86, 5.43, 6.63], [7.27, 0.07, 7.59], [3.84, 4.05, 7.08], [4.81, 7.96, 7.33], [2.84, 7.0, 2.12], [4.96, 3.2, 4.04], [0.35, 7.17, 5.85], [3.35, 6.27, 8.54], [5.16, 10.26, 6.61], [4.32, 3.98, 9.36], [1.9, 2.92, 6.23], [4.63, 8.62, 2.49], [8.46, 6.82, 6.03], [6.8, 7.4, 3.68], [1.06, 2.96, 3.91], [5.44, 10.33, 9.0], [0.28, 4.91, 4.97], [0.87, 6.76, 0.69], [9.6, 2.31, 9.62], [0.61, 7.51, 3.1], [5.58, 5.76, 8.16], [9.26, 0.21, 8.72], [2.37, 6.7, 4.49], [2.93, 9.91, 3.46], [8.95, 8.23, 2.05], [1.9, 1.32, 2.14], [8.98, 3.85, 3.34], [8.03, 3.11, 1.05], [2.96, 4.37, 4.72], [6.7, 4.82, 4.02], [5.16, 0.3, 4.19], [1.86, 8.1, 9.23], [9.23, 8.7, 4.63], [9.09, 0.41, 6.11], [6.71, 1.88, 2.94], [6.7, 4.06, 9.58], [1.47, 8.89, 4.84], [6.25, 6.49, 5.86], [7.36, 9.85, 3.28], [9.85, 8.51, 9.84], [7.0, 7.78, 7.89], [2.94, 0.07, 5.98], [4.42, 2.07, 5.99], [5.16, 1.97, 10.29], [3.32, 9.54, 8.22], [10.1, 4.27, 7.26], [2.73, 5.18, 0.5], [2.94, 3.61, 2.46], [3.61, 0.07, 0.37], [5.77, 2.37, 7.96], [1.25, 0.26, 9.59], [2.81, 2.47, 0.3], [6.59, 7.86, 1.34], [7.81, 5.28, 7.7], [7.47, 9.2, 9.82], [9.13, 4.6, 9.55], [2.51, 7.81, 6.74], [7.33, 1.49, 9.65], [6.09, 4.01, 6.26], [7.06, 5.56, 1.77], [8.97, 6.29, 3.8], [0.22, 9.96, 3.11], [4.07, 6.07, 6.0], [0.47, 1.71, 7.6], [0.87, 0.84, 5.11], [6.0, 0.05, 1.18], [4.46, 8.32, 4.91], [1.15, 5.26, 2.81], [3.0, 1.79, 4.23], [9.72, 2.66, 5.56], [8.99, 1.29, 3.81], [8.33, 4.49, 5.59], [9.39, 5.62, 1.55], [9.1, 8.62, 7.31], [5.17, 5.96, 0.29]]}}, "density": {"method": "The volume that VASP's r²SCAN gave after the learned potential's quench.", "known_error": "Against 31 measured amorphous metals it was 3% high on average, and its root-mean-square error in a change was 9%.", "g_per_cm3": 8.94}}